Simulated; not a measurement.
{"conductor": "Cu (fcc)", "boundary": "Σ3 (112)[1-10] symmetric tilt boundary", "disorientation_deg": 60.0, "guest": "Al", "series": ["The resistance that guests add to the Σ3 (112)[1-10] symmetric tilt boundary of Cu (fcc)", "The resistance that Al adds to conductors' grain boundaries"], "method": "Landauer transmission at zero bias between two semi-infinite perfect crystals, from plane-wave PAW DFT in our DFT code, in r²SCAN, PBEsol and LAK (the meta-GGA of Lebeda, Aschebrock and Kümmel), all on one structure. The junction's potential comes from a slab of 79 atoms, with about 15 Å or more of each crystal, k-points that span 38 Å or more, a Gaussian smearing of 0.1 eV and no search for lower electronic states. Each crystal's potential comes from a bulk run of its own. The plane waves fade out smoothly around 450 eV in r²SCAN, 360 eV in PBEsol and 570 eV in LAK. The conductance per area, G, is averaged over the electrons' energies at 300 K, with the atoms at rest, and is summed over 3,285 inequivalent k-points in r²SCAN, which the program refined. With G₁ and G₂ the perfect crystals' ballistic conductances, the specific resistance is 1/G − (1/G₁ + 1/G₂)/2, a formula that takes the arriving electrons' directions to be randomised. 1 fΩ m² is 10⁻¹⁵ Ω m². Those sizes and methods are of the cell with 6.39 guests per nm². The clean boundary has the same cutoffs, in its own repeat.", "structure_found_by": "The clean boundary is flat, ordered and at 0 K. 1,000 trials on interatomic potentials, ranked by the learned potential PET-MAD, proposed its forms. r²SCAN relaxed the best in a periodic bicrystal, whose boundaries are about 21 Å apart, and this is the lowest that ended soundly, or the simplest that ties with it. It was then set between two perfect crystals at r²SCAN's lattice, which were held at the offset of that bicrystal's grains, and r²SCAN relaxed the 27 Å between them again, in a slab with about 7 Å or more of each. At 1.6 guests per nm², a learned potential proposed the guest's sites, r²SCAN relaxed 7 of them, and the lowest sound one was taken. Each denser cell starts from that site in a smaller repeat, with no new search, so it needn't be the lowest form at its coverage, and whether it would form wasn't calculated. Every cell was relaxed as a bicrystal with guests at one of its two boundaries, whose grains could part and slide, and then between perfect crystals as the clean one was. The guests are an ordered array, and not a random one. The dilute guest had no moment over 0.1 μB, so no cell has spin.", "tests": "On 15 ordered grain boundaries in 11 conductors, 25 Å of each crystal in the slab changed the resistance by at most 0.5%. Relaxing a region about 10 Å thicker around each of those boundaries changed its resistance by at most 2%. As a second code, SIESTA with TBtrans repeated 200 of our smaller ordered boundaries in PBEsol, on the same structures and by the same formula. Of those, 95 had a guest, and 183 were drawn at random. It gave no result on 2 more. Our DFT code's whole resistance differed from SIESTA's by a median 1.3%, and by at most 20%. In seven null tests, in which the guest was the host's own atom in a shaken supercell, the resistance came within 1.5% of the clean boundary's, and our margin for a real change is twice that. Without the refined run, what the guests add in the main method moved by a median 0.2% of the clean boundary's resistance, and by at most 3%, in 51 cells of 19 cases. A null test at copper's coherent twin was then 3.6% off, so without that run the margin is 7% at a boundary that reflects under a tenth.", "lab_check": "We found no usable measurement of what a known amount of an impurity adds to a boundary's resistance. On elemental metals' clean boundaries this method missed its lab check, as in earlier studies, since real polycrystals resisted up to several times as much.", "the_dilute_site": {"about": "In r²SCAN, PBEsol and RPBE, on r²SCAN's structures, scaled to each method's lattice, at a fixed length and at 0 K. A negative energy favours the boundary over the guest's lowest site in the bulk. In 20 tests, twice the area moved such an energy by about 0.04 eV on average (3 to 6% of the mean size), and by 0.2 eV at most. The lab check above isn't of these energies.", "sort": "in place of Cu", "distance_from_the_boundary's_plane_A": 1.54, "segregation_energy_eV": {"r²SCAN": -0.09, "PBEsol": -0.11, "RPBE": -0.05}}, "by_coverage": [{"guests_per_nm2": 1.6, "guests'_spacing_along_their_rows_and_between_those_A": [8.0, 7.8], "doubts": ["Some of these results are doubtful; see the notes after them."], "results": {"r²SCAN": {"specific_resistance_fOhm_m2": 0.134, "conductance_per_fOhm_m2": 0.9792, "perfect_crystal's_ballistic_conductance_per_fOhm_m2": 1.13, "percent_of_channels_reflected": 13.1, "program's_estimate_of_the_k_sum's_error_in_the_conductance_percent": 0.3}, "PBEsol": {"specific_resistance_fOhm_m2": 0.131, "conductance_per_fOhm_m2": 0.9831, "perfect_crystal's_ballistic_conductance_per_fOhm_m2": 1.13, "percent_of_channels_reflected": 12.9, "program's_estimate_of_the_k_sum's_error_in_the_conductance_percent": 0.3}, "LAK": {"specific_resistance_fOhm_m2": 0.143, "conductance_per_fOhm_m2": 0.9696, "perfect_crystal's_ballistic_conductance_per_fOhm_m2": 1.13, "percent_of_channels_reflected": 13.8, "program's_estimate_of_the_k_sum's_error_in_the_conductance_percent": 0.3}}, "clean_boundary's_specific_resistance_fOhm_m2": {"r²SCAN": 0.105, "PBEsol": 0.104, "LAK": 0.109}, "added_resistance_fOhm_m2": {"r²SCAN": 0.029, "PBEsol": 0.027, "LAK": 0.034}, "added_as_percent_of_the_clean": {"r²SCAN": 28, "PBEsol": 26, "LAK": 31}, "agreement": "All 3 methods with a value have it raise the resistance, by 26% to 31%.", "in_r²SCAN": {"guest's_neighbours_within_1.25_times_its_shortest_bonds_A": {"Cu": [2.53, 2.53, 2.54, 2.54, 2.56, 2.56, 2.61, 2.61, 2.66, 2.66, 2.68, 2.79, 2.79]}, "widening_over_the_clean_boundary_A": 0.02, "grains'_slide_from_the_start_A": 0.02, "largest_change_in_a_distance_under_3.5_A_from_the_start_A": 0.03, "guest's_Bader_charge_e": 1.62}, "notes_on_the_results": {"doubts": ["In r²SCAN and PBEsol and LAK this cell or the clean one lacks the second, refined self-consistent run, so their difference is less sure."]}}, {"guests_per_nm2": 3.19, "guests'_spacing_along_their_rows_and_between_those_A": [5.1, 6.2], "doubts": ["Some of these results are doubtful; see the notes after them."], "results": {"r²SCAN": {"specific_resistance_fOhm_m2": 0.178, "conductance_per_fOhm_m2": 0.9389, "perfect_crystal's_ballistic_conductance_per_fOhm_m2": 1.13, "percent_of_channels_reflected": 16.7, "program's_estimate_of_the_k_sum's_error_in_the_conductance_percent": 0.3}, "PBEsol": {"specific_resistance_fOhm_m2": 0.173, "conductance_per_fOhm_m2": 0.9438, "perfect_crystal's_ballistic_conductance_per_fOhm_m2": 1.13, "percent_of_channels_reflected": 16.3, "program's_estimate_of_the_k_sum's_error_in_the_conductance_percent": 0.3}, "LAK": {"specific_resistance_fOhm_m2": 0.19, "conductance_per_fOhm_m2": 0.9272, "perfect_crystal's_ballistic_conductance_per_fOhm_m2": 1.13, "percent_of_channels_reflected": 17.6, "program's_estimate_of_the_k_sum's_error_in_the_conductance_percent": 0.3}}, "clean_boundary's_specific_resistance_fOhm_m2": {"r²SCAN": 0.105, "PBEsol": 0.104, "LAK": 0.109}, "added_resistance_fOhm_m2": {"r²SCAN": 0.073, "PBEsol": 0.069, "LAK": 0.08}, "added_as_percent_of_the_clean": {"r²SCAN": 69, "PBEsol": 66, "LAK": 74}, "agreement": "All 3 methods with a value have it raise the resistance, by 66% to 74%.", "in_r²SCAN": {"guest's_neighbours_within_1.25_times_its_shortest_bonds_A": {"Cu": [2.52, 2.52, 2.53, 2.53, 2.57, 2.57, 2.6, 2.6, 2.67, 2.67, 2.68, 2.78, 2.78]}, "widening_over_the_clean_boundary_A": 0.06, "grains'_slide_from_the_start_A": 0.05, "largest_change_in_a_distance_under_3.5_A_from_the_start_A": 0.21, "guest's_Bader_charge_e": 1.63}, "notes_on_the_results": {"doubts": ["In r²SCAN and PBEsol and LAK this cell or the clean one lacks the second, refined self-consistent run, so their difference is less sure."]}}, {"guests_per_nm2": 6.39, "guests'_spacing_along_their_rows_and_between_those_A": [2.5, 6.2], "doubts": ["Some of these results are doubtful; see the notes after them."], "results": {"r²SCAN": {"specific_resistance_fOhm_m2": 0.268, "conductance_per_fOhm_m2": 0.8658, "perfect_crystal's_ballistic_conductance_per_fOhm_m2": 1.13, "percent_of_channels_reflected": 23.2, "program's_estimate_of_the_k_sum's_error_in_the_conductance_percent": 0.3}, "PBEsol": {"specific_resistance_fOhm_m2": 0.257, "conductance_per_fOhm_m2": 0.875, "perfect_crystal's_ballistic_conductance_per_fOhm_m2": 1.13, "percent_of_channels_reflected": 22.5, "program's_estimate_of_the_k_sum's_error_in_the_conductance_percent": 0.3}, "LAK": {"specific_resistance_fOhm_m2": 0.289, "conductance_per_fOhm_m2": 0.8496, "perfect_crystal's_ballistic_conductance_per_fOhm_m2": 1.13, "percent_of_channels_reflected": 24.5, "program's_estimate_of_the_k_sum's_error_in_the_conductance_percent": 0.3}}, "clean_boundary's_specific_resistance_fOhm_m2": {"r²SCAN": 0.105, "PBEsol": 0.104, "LAK": 0.109}, "added_resistance_fOhm_m2": {"r²SCAN": 0.163, "PBEsol": 0.153, "LAK": 0.18}, "added_as_percent_of_the_clean": {"r²SCAN": 156, "PBEsol": 147, "LAK": 165}, "agreement": "All 3 methods with a value have it raise the resistance, by 147% to 165%.", "in_r²SCAN": {"guest's_neighbours_within_1.25_times_its_shortest_bonds_A": {"Cu": [2.53, 2.53, 2.57, 2.57, 2.59, 2.59, 2.68, 2.68, 2.7, 2.78, 2.78], "Al": [2.53, 2.53]}, "widening_over_the_clean_boundary_A": 0.07, "grains'_slide_from_the_start_A": 0.07, "largest_change_in_a_distance_under_3.5_A_from_the_start_A": 0.19, "guest's_Bader_charge_e": "left out, as the program doubted its basins"}, "notes_on_the_results": {"doubts": ["In r²SCAN and PBEsol and LAK this cell or the clean one lacks the second, refined self-consistent run, so their difference is less sure."]}}], "the_boundary": {"about": "In r²SCAN, for the clean boundary in the periodic bicrystal. A bond joins atoms within 3.05 Å. An atom is disturbed if its neighbours lie, as a root mean square, over a tenth of the shortest bond from their places in either grain.", "lattice_constants_A": [3.576, 3.576, 3.576], "energy_J_m2": 0.663, "excess_volume_A3_per_A2": 0.1, "repeat's_area_A2": 15.7, "the_boundary's_plane_is": "no mirror or glide plane", "disturbed_atoms_per_nm2": 57.5, "net_bonds_missing_per_nm2": 6.4, "shortest_distances_A": {"bicrystal": {"Cu–Cu": 2.41}, "bulk": {"Cu–Cu": 2.53}}}, "structure_at_6.39_guests_per_nm2": {"guest's_place_among_the_atoms_between_counted_from_0": 16, "repeat_in_the_plane_A": [[2.5284, 0.0, 0.0], [0.0, 6.1932, 0.0]], "lower_crystal": {"fills_the_heights_below_A": 7.464, "vectors_A": [[-2.5284, 0.0, 0.0], [0.0, -6.1932, 0.0], [1.2642, -2.0644, 0.7299]], "atoms_A": [["Cu", -0.003, 2.591, 10.749]]}, "atoms_between_A": [["Cu", -0.003, 4.656, 7.826], ["Cu", 1.261, 2.594, 8.559], ["Cu", -0.003, 0.531, 9.285], ["Cu", 1.261, 4.66, 10.012], ["Cu", -0.003, 2.596, 10.748], ["Cu", 1.261, 0.534, 11.473], ["Cu", -0.003, 4.662, 12.194], ["Cu", 1.261, 2.6, 12.945], ["Cu", -0.003, 0.537, 13.657], ["Cu", 1.261, 4.668, 14.377], ["Cu", -0.003, 2.604, 15.143], ["Cu", 1.261, 0.55, 15.839], ["Cu", -0.003, 4.674, 16.55], ["Cu", 1.261, 2.61, 17.365], ["Cu", -0.003, 0.542, 18.011], ["Cu", 1.261, 4.659, 18.731], ["Al", -0.003, 2.629, 19.731], ["Cu", 1.261, 0.486, 20.168], ["Cu", 1.261, 4.355, 21.159], ["Cu", 1.261, 2.117, 22.159], ["Cu", -0.003, 0.015, 22.238], ["Cu", -0.003, 3.934, 23.328], ["Cu", 1.261, 5.869, 24.269], ["Cu", -0.003, 1.762, 24.528], ["Cu", 1.261, 3.72, 25.513], ["Cu", -0.003, 5.765, 26.336], ["Cu", 1.261, 1.638, 26.847], ["Cu", -0.003, 3.669, 27.697], ["Cu", 1.261, 5.739, 28.457], ["Cu", -0.003, 1.607, 29.096], ["Cu", 1.261, 3.661, 29.88], ["Cu", -0.003, 5.731, 30.617], ["Cu", 1.261, 1.599, 31.311], ["Cu", -0.003, 3.659, 32.061], ["Cu", 1.261, 5.725, 32.793], ["Cu", -0.003, 1.595, 33.508], ["Cu", 1.261, 3.656, 34.247]], "upper_crystal": {"fills_the_heights_above_A": 34.609, "vectors_A": [[2.5284, 0.0, 0.0], [0.0, 6.1932, 0.0], [-1.2642, 2.0644, 0.7299]], "atoms_A": [["Cu", -0.003, 3.656, 32.054]]}}, "run_times": ["r²SCAN relaxation between two leads, in our DFT code (57 atoms): 13 s on one H200.", "r²SCAN relaxation of a bicrystal and its third vector, in our DFT code, 4 runs (116 to 232 atoms): 133 to 1,062 s each on 32 vCPUs (AMD EPYC, AMD EPYC 9755, Intel Xeon).", "r²SCAN relaxation between two leads, in our DFT code, 2 runs (57 to 228 atoms): 54 to 1,250 s each on 32 vCPUs (AMD EPYC, Intel Xeon).", "r²SCAN transmission in our DFT code, 3 runs (79 to 316 atoms): 126 to 440 s each on one H100.", "PBEsol transmission in our DFT code, 4 runs (79 to 316 atoms): 60 to 506 s each on one H100.", "LAK transmission in our DFT code, 3 runs (79 to 316 atoms): 144 to 633 s each on one H100.", "r²SCAN transmission in our DFT code (79 atoms): 612 s on 32 vCPUs (AMD EPYC 9755).", "LAK transmission in our DFT code (79 atoms): 373 s on 32 vCPUs (AMD EPYC).", "r²SCAN relaxation between two leads, in our DFT code (114 atoms): 19 s on one H100.", "r²SCAN relaxation of a bicrystal and its third vector, in our DFT code, 2 runs (58 atoms): 71 to 412 s each on 16 vCPUs (AMD EPYC, Intel Xeon)."]}